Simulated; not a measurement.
{"formula": "YbVO4", "space_group": "I4_1/amd", "property": "a calculation that gave no result", "of": "the optical frequencies, with the atoms that move in each", "method": {"name": "lattice dynamics at Γ, starting from the crystal as relaxed in vdW-DF3-opt2", "program": "VASP 6.6.1", "in_general": "The harmonic frequencies at the zone centre of the primitive cell are calculated in the ground state's own method and magnetic order, for a metal or an insulator. They leave out the longitudinal shift, anharmonicity and the rest of the zone, so they can't show that a crystal is stable. Against 15 or more crystals' measurements, r²SCAN's and HSE06's highest frequency was typically 2 or 3% off, more if soft. Our DFT code gives the force constants, or VASP the forces on displaced atoms, from which our own scripts take them. The scripts impose the crystal's symmetry and the acoustic sum rule, and find the modes."}, "notes": ["Its times may leave out other runs that it had begun."], "structure": {"origin_choice": 2, "cell": {"a": 7.063, "c": 6.248}, "sites": [["Yb", "4a", 0, 0.75, 0.125], ["V", "4b", 0, 0.25, 0.375], ["O", "16h", 0, 0.0628, 0.2008]], "relaxed_in": "vdW-DF3-opt2", "starting_structure": "a calculated one from the Materials Project"}, "notes_on_the_results": {"notes": ["It was stopped before it finished."]}, "run_times": {"this_calculation": ["VASP, vdW-DF3-opt2 forces in one displaced cell for Γ phonons, unfinished (12 atoms, 576 k-points, spin-polarised): 4.0 h on 16 vCPUs (Intel Xeon)."]}}